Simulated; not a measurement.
{"formula": "MoPd6In", "space_group": "P4/mmm", "property": "orbital make-up of the electronic states", "method": {"name": "r²SCAN, with Löwdin's projections of the states", "program": "our DFT code", "known_error": "In our tests on 61 crystals, our DFT code and VASP agreed within 0.05 eV on a centre and 1 point on a share nine times in ten, but another choice of orbitals often changes a share by 10 to 60% of itself, and typically moves a centre by 0.1 eV, or by 0.3 for an early metal's d and 0.7 for a metal's p."}, "notes": ["Our DFT code projects the states on free atoms' orbitals, made orthogonal by Löwdin's method, and our own script averages over energy, so counts and shares are approximate.", "A shell's centre is the mean energy of the middle 80% of its filled states, over all its element's atoms, and its marks are the means around their 10% and 90% points. Its count includes its share of the bonds, so a formally empty shell has one too.", "Energies are from the Fermi level, and states are counted down to −12 eV, or −17 for Mo 4d, In 5s and In 5p. A shell may have gaps between its marks, so its centre is a mean and needn't be a level. Weight in a distant band can pull a mark far out, and the centre too.", "Densities of states are of both spins, and are converged to about 5%, except beside narrow peaks and in dips. Those at the Fermi level are averaged over about 0.1 eV, so beside a steep edge they take in its tail.", "The rest of the states lies in shells that aren't named, such as most elements' outer s, or in no orbital, as between the atoms. Most metals' empty p shells aren't projected on, so their neighbours' counts and shares take in part of that weight.", "These states are calculated without spin–orbit coupling, which would split In 5p.", "The remaining notes are on the crystal's structure and ground state.", "r²SCAN can give a metal moments that are too large, or that the real one lacks, and can choose the wrong order."], "structure": {"cell": {"a": 3.946, "c": 7.931}, "sites": [["Mo", "1a", 0, 0, 0], ["Pd", "1c", 0.5, 0.5, 0], ["Pd", "1d", 0.5, 0.5, 0.5], ["Pd", "4i", 0, 0.5, 0.2386], ["In", "1b", 0, 0, 0.5]], "relaxed_in": "r²SCAN", "starting_structure": "a calculated one from the Alexandria database"}, "values": {"filled_shells": {"Mo 4d": {"electrons_per_atom": 5.0, "centre_eV": -3.01, "lower_mark_eV": -5.5, "upper_mark_eV": -0.4}, "Pd 4d": {"electrons_per_atom": 9.3, "centre_eV": -3.24, "lower_mark_eV": -5.2, "upper_mark_eV": -1.3}, "In 5s": {"electrons_per_atom": 1.2, "centre_eV": -6.13, "lower_mark_eV": -8.3, "upper_mark_eV": -1.3}, "In 5p": {"electrons_per_atom": 1.9, "centre_eV": -3.99, "lower_mark_eV": -6.1, "upper_mark_eV": -1.2}}, "states_at_the_fermi_level_per_eV_per_atom": 0.43, "mean_states_per_eV_per_atom_in_ranges_from_the_fermi_level": {"−1.5 to 0 eV": 0.78, "−0.3 to 0 eV": 0.38, "0 to 0.3 eV": 0.54, "0 to 1.5 eV": 0.69}, "shares_at_the_fermi_level_percent": {"Mo 4d": 45, "Pd 4d": 40, "In 5p": 9, "In 5s": 1, "the rest": 6}, "states_at_the_fermi_level_per_eV_per_atom_of_its_element": {"Mo 4d": 1.56, "Pd 4d": 0.23, "In 5s": 0.027, "In 5p": 0.3}}, "ground_state": {"method": "r²SCAN", "program": "our DFT code", "energy_above_hull_meV_per_atom": 28, "magnetic_order": "antiferromagnetic"}, "notes_on_the_results": {"notes": ["Within 1.5 eV of the Fermi level the density of states, per eV and atom and averaged over about 0.1 eV, is highest (1.15) at the lower end of that range. Within 1.5 eV of the Fermi level it is lowest (0.33) at +1.45 eV."]}, "run_times": {"this_property": ["Our DFT code, r²SCAN single point with density of states (16 atoms, 243 k-points, 1,445-point k-mesh for the density of states, spin-polarised): 47 s on 16 vCPUs (AMD EPYC)."]}}